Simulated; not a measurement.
{"formula": "Y3PdPt2InSn2", "space_group": "Amm2", "property": "relaxed structure and formation energy", "method": {"name": "r²SCAN", "program": "our DFT code", "known_error": "On alloys and other crystals with few anions or none in our tests, it missed measured formation enthalpies by 0.05 eV per atom and volumes by 1.5% on average. Its competing phases and elements may have used any of our builds. Put on one zero, their energies agreed within 0.13 meV per atom in nine of ten, but about one magnetic run in fifty ended in another state."}, "notes": ["A learned potential took the relaxation's first steps, and DFT finished it. No distortion of lower symmetry was looked for, except any that an order of spins or orbitals brings, so the crystal may be unstable against one.", "The values with spin–orbit coupling rest on a further run, with no atom moved. All the others leave it out. In our tests on six compounds, our DFT code and VASP differed by 0.01 eV per atom on average in the coupling's effect on the formation energy.", "The hull is built from a list of measured and predicted phases of these elements, in the same method. Most of those were relaxed by a learned potential and then loosely by DFT, which in a few left the potential's cell as it was.", "In our tests the cohesive energies of 22 transition metals missed by 0.4 eV per atom on average, and a compound carries its elements' errors in proportion.", "The states at the Fermi level are averaged over about 0.1 eV.", "A label such as Y1 counts that element's sites, in the structure's order.", "Our list of phases has no other structure of this formula, so none was compared.", "r²SCAN puts grey tin, the reference for Sn, about 0.1 eV per atom too far below white tin, the metal (against the real difference in Mehl et al., arXiv:2010.07168). So a metal's formation energy can be about 0.1 eV too high for each Sn atom, as our fit to measured intermetallics also finds, with a wide scatter. That changes its energy above the hull only where elemental Sn is a competing phase."], "structure": {"cell": {"a": 3.87, "b": 13.22, "c": 7.596}, "sites": [["Y", "2a", 0, 0, 0], ["Y", "4d", 0, 0.2028, 0.3828], ["Pd", "2a", 0, 0, 0.5953], ["Pt", "4e", 0.5, 0.1669, 0.0876], ["In", "2b", 0.5, 0, 0.3295], ["Sn", "4e", 0.5, 0.1302, 0.7171]], "relaxed_in": "r²SCAN", "before_relaxation": {"source": "a calculated one from the Open Quantum Materials Database", "space_group": "Amm2", "cell": {"a": 3.847, "b": 13.364, "c": 7.675}, "sites": [["Y", "2a", 0, 0, 0], ["Y", "4d", 0, 0.2025, 0.385], ["Pd", "2a", 0, 0, 0.5961], ["Pt", "4e", 0.5, 0.1672, 0.0889], ["In", "2b", 0.5, 0, 0.3289], ["Sn", "4e", 0.5, 0.1309, 0.7192]]}}, "values": {"formation_energy_eV_per_atom": -1.11, "energy_above_hull_meV_per_atom": 0, "cohesive_energy_eV_per_atom": 5.19, "band_gap_eV": 0.0, "states_at_fermi_level_per_eV_per_atom": 0.36, "unenhanced_sommerfeld_coefficient_mJ_per_K2_per_mol_of_atoms": 0.85, "density_g_per_cm3": 9.53, "volume_Å3_per_atom": 21.59, "magnetic_order": "none", "formation_energy_with_spin_orbit_eV_per_atom": -1.099, "band_gap_with_spin_orbit_eV": 0.0, "states_at_fermi_level_with_spin_orbit_per_eV_per_atom": 0.37, "dimensions_of_bonding": 3, "is_polar": true, "nearest_neighbours_Å": {"Pd–Sn": 2.75, "Pd–In": 2.8, "Pt–Sn": 2.86, "Y–Pt": 3.0}, "neighbours": {"Y1": "4 Pt at 3.01 Å, 1 Pd at 3.07 Å, 2 In at 3.16 Å and 4 Sn at 3.37 Å", "Y2": "4 Pt (2 at 3.00 and 2 at 3.02 Å), 1 Pd at 3.13 Å, 4 Sn (2 at 3.19 and 2 at 3.33 Å) and 2 In at 3.33 Å", "Pd": "4 Sn at 2.75 Å, 2 In at 2.80 Å and 3 Y (1 at 3.07 and 2 at 3.13 Å)", "Pt": "2 Sn at 2.86 Å, 1 In at 2.87 Å and 6 Y (2 at 3.00, 2 at 3.01 and 2 at 3.02 Å)", "In": "2 Pd at 2.80 Å, 2 Pt at 2.87 Å, 6 Y (2 at 3.16 and 4 at 3.33 Å) and 2 Sn at 3.41 Å", "Sn": "2 Pd at 2.75 Å, 2 Pt at 2.86 Å, 6 Y (2 at 3.19, 2 at 3.33 and 2 at 3.37 Å) and 1 In at 3.41 Å"}, "shortest_distances_of_other_pairs_Å": {"Sn–Sn": 3.44, "Y–Y": 3.87, "Pd–Pd": 3.87, "Pt–Pt": 3.87, "In–In": 3.87}, "lowest_mixture_of_other_formulas": [{"formula": "Y3PdPt2Sn3", "space_group": "P-62m", "share_of_atoms": 0.667, "formation_energy_eV_per_atom": -1.12, "structure_is_from": "OQMD"}, {"formula": "Y3PdPt2In3", "space_group": "P-62m", "share_of_atoms": 0.333, "formation_energy_eV_per_atom": -1.072, "structure_is_from": "OQMD"}], "energy_above_that_mixture_meV_per_atom": -6}, "notes_on_the_results": {"notes": ["The formation energy is relative to hcp Y (ferromagnetic in r²SCAN, unlike the real metal; the moments lower that metal by about 40 meV per Y atom), fcc Pd (ferromagnetic in r²SCAN, unlike the real metal; the moments lower that metal by about 10 meV per Pd atom), fcc Pt, tetragonal In and grey Sn.", "No lower state came from starting with parallel spins."]}, "run_times": {"relaxation_and_ground_state": ["The learned potential PET-MAD, first guess at the structure, which DFT may not use (9 atoms): 13 s on 4 vCPUs (AMD EPYC).", "Our DFT code, r²SCAN single point, 5 runs (9 atoms): from 14 s (168 k-points, light settings) to 39 s (480 k-points) on 4 vCPUs (AMD EPYC), summing to 2.0 min.", "Our DFT code, r²SCAN relaxation, 2 runs (9 atoms): 17 s (180 k-points, 7 steps) and 24 s (480 k-points, 5 steps) on 16 vCPUs (AMD EPYC).", "Our DFT code, r²SCAN single point with band energies (9 atoms, 240 k-points, bands at 202 k-points): 14 s on 16 vCPUs (AMD EPYC).", "Our DFT code, r²SCAN single point with density of states (9 atoms, 128 k-points, 1,024-point k-mesh for the density of states): 12 s on 16 vCPUs (AMD EPYC).", "Our DFT code, r²SCAN+SOC single point with density of states (9 atoms, 128 k-points, 1,024-point k-mesh for the density of states): 50 s on 16 vCPUs (AMD EPYC).", "Together these used 40 vCPU-minutes."]}}